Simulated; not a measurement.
{"formula": "Sr2FeMoO6", "space_group": "C2/m", "property": "a calculation that gave no result", "of": {"calculation": "a sum over the Fermi surface"}, "method": {"name": "a sum over the Fermi surface, for the crystal as relaxed in r²SCAN+U (U = 2.5 eV on Fe and 2.7 eV on Mo)", "program": "dft"}, "notes": ["The remaining notes are on the crystal's structure and ground state.", "The crystal's structure is within 0.1 Å of space group I4/m.", "r²SCAN+U can choose the wrong magnetic order, or give one to a crystal that really has none.", "With a U, an order of the d orbitals can distort a crystal far more than it really does."], "caution": "The crystal's structure or ground state is in some doubt; see the notes after the results.", "structure": {"cell": {"a": 7.814, "b": 8.009, "c": 5.522, "beta": 134.58}, "sites": [["Sr", "4g", 0, 0.2508, 0], ["Fe", "2c", 0, 0, 0.5], ["Mo", "2d", 0, 0.5, 0.5], ["O", "4h", 0, 0.2521, 0.5], ["O", "4i", 0.2201, 0, 0.4266], ["O", "4i", 0.2873, 0, 0.0046]], "relaxed_in": "r²SCAN+U (U = 2.5 eV on Fe and 2.7 eV on Mo)", "starting_structure": "a measured one from the Crystallography Open Database"}, "ground_state": {"method": "r²SCAN+U", "program": "dft", "energy_above_hull_meV_per_atom": 0, "magnetic_order": "ferrimagnetic"}, "notes_on_the_results": {"notes": ["The sums over the Fermi surface didn't settle. Its pockets are too small for the densest k-meshes that were used.", "The remaining notes are on the crystal's structure and ground state.", "An atom of Fe has a shortest bond of 2.01 Å, against 1.86 in the starting structure. So it may have ended in a higher spin state than the real crystal's, and then the structure, moments and gap aren't the real one's.", "The crystal's relaxation began in space group I4/mmm with 10 atoms in the primitive cell, and didn't keep that symmetry.", "The crystal comes out as a metal with its U, which suits insulators: a U favours moments, and an order of charges or orbitals that would open a gap can be missed."]}, "run_times": {"this_calculation": ["r²SCAN+U single point with band energies, 4 runs (10 atoms, 9×9×9 k-mesh, spin-polarised): from 45 s (bands at 617 k-points) to 63 s (bands at 168 k-points) on 16 vCPUs (AMD EPYC), summing to 3.6 min.", "BoltzTraP2, band interpolation and Boltzmann transport, 3 runs (10 atoms, 3 bands): from 3 s (168 irreducible k-points) to 9 s (1,234 irreducible k-points) on 4 vCPUs (AMD EPYC), summing to 15 s.", "Together these used 58 vCPU-minutes."]}}